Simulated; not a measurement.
{"series": "recombinative desorption, as the reaction changes (crystal: 3C-SiC; face: (001)-2×1; cover of the other sites: H; site: the two atoms of one dimer)", "what_changes": "the reaction", "about": "These values are gathered from the members' own records, and the series may have further members that aren't given here. A pair of members is compared in the methods that have both. The methods disagree on it if two put it in opposite orders, each by more than any stated margin, and it's otherwise too close to tell if one is within that margin. Signs are counted likewise. A percentage is null where the mean size is within the margin. Agreement between methods doesn't show that they're right.", "quantities": [{"quantity": "the barrier from the lowest earlier minimum on the surface to the saddle, in eV", "methods_and_checks": ["Plane-wave PAW DFT on slabs in the DFT code, with no zero-point terms. A learned potential proposed the structures, r²SCAN+rVV10 converged them, and any other method is a single point on those. This sort of step missed our check against measurements. Against 6 measured barriers to the desorption of H₂ from Si, Ge and diamond, and of HCl and HBr from Ge, with zero-point terms added and the lowest of our mechanisms for each, r²SCAN+rVV10 was off by 0.33 eV on average (15% of their mean size), and too high in 4. On the same structures the error was 0.34 eV (15%) in HSE06-D3(BJ), 0.43 eV (19%) in rev-vdW-DF2, 0.49 eV (21%) in RPBE. Of 8 differences over 0.3 eV between those cases, r²SCAN+rVV10 had the right sign in 8, and was off by 0.63 eV (39%) on average. Most of the references rest on desorption peaks with an assumed prefactor, and are uncertain by about 15%. The largest misses, on diamond, are each for one mechanism. RPBE has no dispersion term, so can put a state that dispersion binds, as it does a large adsorbed molecule, far too high. The methods' agreement is therefore also counted without it."], "members": [{"member": "Br* + H* → HBr(g), at the two atoms of one dimer (Si–Br and Si–H)", "note": "The path rises with no saddle."}, {"member": "CH₃* + H* → CH₄(g), at the two atoms of one dimer (Si–CH₃ and Si–H)", "note": "Its own record lists a doubt.", "r²SCAN+rVV10": 3.57, "HSE06-D3(BJ)": 3.63, "rev-vdW-DF2": 3.38, "RPBE": 3.37}, {"member": "Cl* + H* → HCl(g), at the two atoms of one dimer (Si–Cl and Si–H)", "note": "The path rises with no saddle."}, {"member": "F* + H* → HF(g), at the two atoms of one dimer (Si–F and Si–H)", "note": "The path rises with no saddle."}, {"member": "H* + H* → H₂(g), at the two atoms of one dimer (Si–H and Si–H)", "note": "Its own record lists a doubt.", "r²SCAN+rVV10": 3.51, "HSE06-D3(BJ)": 3.58, "rev-vdW-DF2": 3.31, "RPBE": 3.32}], "agreement": {"margin": 0.03, "all methods but RPBE": {"on_each_member's_sign": {"agree": 2, "disagree": 0}, "on_each_pair's_order": {"agree": 1, "disagree": 0}}, "all methods": {"on_each_member's_sign": {"agree": 2, "disagree": 0}, "on_each_pair's_order": {"agree": 1, "disagree": 0}}, "HSE06-D3(BJ) against r²SCAN+rVV10": {"on_each_member's_sign": {"agree": 2, "disagree": 0}, "on_each_pair's_order": {"agree": 1, "disagree": 0}, "mean_difference": 0.065, "mean_absolute_difference_as_percent_of_the_mean_size": 1.8, "mean_absolute_difference_in_changes_between_members_as_percent_of_their_mean_size": 16.7}, "rev-vdW-DF2 against r²SCAN+rVV10": {"on_each_member's_sign": {"agree": 2, "disagree": 0}, "on_each_pair's_order": {"agree": 1, "disagree": 0}, "mean_difference": -0.195, "mean_absolute_difference_as_percent_of_the_mean_size": 5.5, "mean_absolute_difference_in_changes_between_members_as_percent_of_their_mean_size": 16.7}, "RPBE against r²SCAN+rVV10": {"on_each_member's_sign": {"agree": 2, "disagree": 0}, "on_each_pair's_order": {"agree": 1, "disagree": 0}, "mean_difference": -0.195, "mean_absolute_difference_as_percent_of_the_mean_size": 5.5, "mean_absolute_difference_in_changes_between_members_as_percent_of_their_mean_size": 16.7}}}, {"quantity": "the largest rise on the whole way from the reactants to the products, any desorption included, in eV", "methods_and_checks": ["Plane-wave PAW DFT on slabs in the DFT code, with no zero-point terms. A learned potential proposed the structures, r²SCAN+rVV10 converged them, and any other method is a single point on those. This sort of step missed our check against measurements. Against 6 measured barriers to the desorption of H₂ from Si, Ge and diamond, and of HCl and HBr from Ge, with zero-point terms added and the lowest of our mechanisms for each, r²SCAN+rVV10 was off by 0.33 eV on average (15% of their mean size), and too high in 4. On the same structures the error was 0.34 eV (15%) in HSE06-D3(BJ), 0.43 eV (19%) in rev-vdW-DF2, 0.49 eV (21%) in RPBE. Of 8 differences over 0.3 eV between those cases, r²SCAN+rVV10 had the right sign in 8, and was off by 0.63 eV (39%) on average. Most of the references rest on desorption peaks with an assumed prefactor, and are uncertain by about 15%. The largest misses, on diamond, are each for one mechanism. RPBE has no dispersion term, so can put a state that dispersion binds, as it does a large adsorbed molecule, far too high. The methods' agreement is therefore also counted without it."], "members": [{"member": "Br* + H* → HBr(g), at the two atoms of one dimer (Si–Br and Si–H)", "note": "No saddle was found.", "r²SCAN+rVV10": 3.98, "HSE06-D3(BJ)": 4.16, "rev-vdW-DF2": 3.62, "RPBE": 3.13}, {"member": "CH₃* + H* → CH₄(g), at the two atoms of one dimer (Si–CH₃ and Si–H)", "note": "Its own record lists a doubt.", "r²SCAN+rVV10": 3.57, "HSE06-D3(BJ)": 3.63, "rev-vdW-DF2": 3.38, "RPBE": 3.37}, {"member": "Cl* + H* → HCl(g), at the two atoms of one dimer (Si–Cl and Si–H)", "note": "No saddle was found.", "r²SCAN+rVV10": 3.99, "HSE06-D3(BJ)": 4.1, "rev-vdW-DF2": 3.63, "RPBE": 3.16}, {"member": "F* + H* → HF(g), at the two atoms of one dimer (Si–F and Si–H)", "note": "No saddle was found.", "r²SCAN+rVV10": 4.41, "HSE06-D3(BJ)": 4.33, "rev-vdW-DF2": 3.98, "RPBE": 3.64}, {"member": "H* + H* → H₂(g), at the two atoms of one dimer (Si–H and Si–H)", "note": "Its own record lists a doubt.", "r²SCAN+rVV10": 3.51, "HSE06-D3(BJ)": 3.58, "rev-vdW-DF2": 3.31, "RPBE": 3.32}], "agreement": {"margin": 0.03, "all methods but RPBE": {"on_each_member's_sign": {"agree": 5, "disagree": 0}, "on_each_pair's_order": {"agree": 9, "disagree": 0, "too_close_to_tell": 1}}, "all methods": {"on_each_member's_sign": {"agree": 5, "disagree": 0}, "on_each_pair's_order": {"agree": 5, "disagree": 4, "too_close_to_tell": 1}}, "HSE06-D3(BJ) against r²SCAN+rVV10": {"on_each_member's_sign": {"agree": 5, "disagree": 0}, "on_each_pair's_order": {"agree": 9, "disagree": 0, "too_close_to_tell": 1}, "mean_difference": 0.068, "mean_absolute_difference_as_percent_of_the_mean_size": 2.6, "mean_absolute_difference_in_changes_between_members_as_percent_of_their_mean_size": 25.7}, "rev-vdW-DF2 against r²SCAN+rVV10": {"on_each_member's_sign": {"agree": 5, "disagree": 0}, "on_each_pair's_order": {"agree": 9, "disagree": 0, "too_close_to_tell": 1}, "mean_difference": -0.308, "mean_absolute_difference_as_percent_of_the_mean_size": 7.9, "mean_absolute_difference_in_changes_between_members_as_percent_of_their_mean_size": 28.8}, "RPBE against r²SCAN+rVV10": {"on_each_member's_sign": {"agree": 5, "disagree": 0}, "on_each_pair's_order": {"agree": 5, "disagree": 4, "too_close_to_tell": 1}, "mean_difference": -0.568, "mean_absolute_difference_as_percent_of_the_mean_size": 14.6, "mean_absolute_difference_in_changes_between_members_as_percent_of_their_mean_size": 87.8}}}, {"quantity": "the reaction energy, in eV", "methods_and_checks": ["Plane-wave PAW DFT on slabs in the DFT code, with no zero-point terms. A learned potential proposed the structures, r²SCAN+rVV10 converged them, and any other method is a single point on those. This sort of step missed our check against measurements. Against 6 measured barriers to the desorption of H₂ from Si, Ge and diamond, and of HCl and HBr from Ge, with zero-point terms added and the lowest of our mechanisms for each, r²SCAN+rVV10 was off by 0.33 eV on average (15% of their mean size), and too high in 4. On the same structures the error was 0.34 eV (15%) in HSE06-D3(BJ), 0.43 eV (19%) in rev-vdW-DF2, 0.49 eV (21%) in RPBE. Of 8 differences over 0.3 eV between those cases, r²SCAN+rVV10 had the right sign in 8, and was off by 0.63 eV (39%) on average. Most of the references rest on desorption peaks with an assumed prefactor, and are uncertain by about 15%. The largest misses, on diamond, are each for one mechanism. RPBE has no dispersion term, so can put a state that dispersion binds, as it does a large adsorbed molecule, far too high. The methods' agreement is therefore also counted without it."], "members": [{"member": "Br* + H* → HBr(g), at the two atoms of one dimer (Si–Br and Si–H)", "r²SCAN+rVV10": 3.98, "HSE06-D3(BJ)": 4.16, "rev-vdW-DF2": 3.62, "RPBE": 3.13}, {"member": "CH₃* + H* → CH₄(g), at the two atoms of one dimer (Si–CH₃ and Si–H)", "note": "Its own record lists a doubt.", "r²SCAN+rVV10": 2.83, "HSE06-D3(BJ)": 2.96, "rev-vdW-DF2": 2.52, "RPBE": 2.02}, {"member": "Cl* + H* → HCl(g), at the two atoms of one dimer (Si–Cl and Si–H)", "r²SCAN+rVV10": 3.99, "HSE06-D3(BJ)": 4.1, "rev-vdW-DF2": 3.63, "RPBE": 3.16}, {"member": "F* + H* → HF(g), at the two atoms of one dimer (Si–F and Si–H)", "r²SCAN+rVV10": 4.41, "HSE06-D3(BJ)": 4.33, "rev-vdW-DF2": 3.98, "RPBE": 3.64}, {"member": "H* + H* → H₂(g), at the two atoms of one dimer (Si–H and Si–H)", "note": "Its own record lists a doubt.", "r²SCAN+rVV10": 3.16, "HSE06-D3(BJ)": 3.28, "rev-vdW-DF2": 2.83, "RPBE": 2.64}], "agreement": {"margin": 0.03, "all methods but RPBE": {"on_each_member's_sign": {"agree": 5, "disagree": 0}, "on_each_pair's_order": {"agree": 9, "disagree": 0, "too_close_to_tell": 1}}, "all methods": {"on_each_member's_sign": {"agree": 5, "disagree": 0}, "on_each_pair's_order": {"agree": 9, "disagree": 0, "too_close_to_tell": 1}}, "HSE06-D3(BJ) against r²SCAN+rVV10": {"on_each_member's_sign": {"agree": 5, "disagree": 0}, "on_each_pair's_order": {"agree": 9, "disagree": 0, "too_close_to_tell": 1}, "mean_difference": 0.092, "mean_absolute_difference_as_percent_of_the_mean_size": 3.4, "mean_absolute_difference_in_changes_between_members_as_percent_of_their_mean_size": 13.5}, "rev-vdW-DF2 against r²SCAN+rVV10": {"on_each_member's_sign": {"agree": 5, "disagree": 0}, "on_each_pair's_order": {"agree": 9, "disagree": 0, "too_close_to_tell": 1}, "mean_difference": -0.358, "mean_absolute_difference_as_percent_of_the_mean_size": 9.7, "mean_absolute_difference_in_changes_between_members_as_percent_of_their_mean_size": 6.8}, "RPBE against r²SCAN+rVV10": {"on_each_member's_sign": {"agree": 5, "disagree": 0}, "on_each_pair's_order": {"agree": 9, "disagree": 0, "too_close_to_tell": 1}, "mean_difference": -0.756, "mean_absolute_difference_as_percent_of_the_mean_size": 20.6, "mean_absolute_difference_in_changes_between_members_as_percent_of_their_mean_size": 18.0}}}]}